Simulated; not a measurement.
{"formula": "C12H6MnN2O4", "space_group": "C2/c", "property": "lattice thermal conductivity", "of": {"temperature_K": 600}, "method": {"name": "the phonons' Boltzmann equation with three-phonon, four-phonon and isotope scattering but none by spins, and wave-like tunnelling between branches, on forces from r²SCAN+rVV10", "program": "The DFT code, phono3py 4.13 and FourPhonon 1.3, with our own scripts for the force constants", "known_error": "In our tests near 300 K, some in PBEsol, crystals that were too anharmonic for this method or had imaginary modes came out at 0.3 to 4 times the measured value."}, "notes": ["The forces are those of the antiferromagnetic state that was calculated, at 0 K. Heat that the spins carry is left out, and so is their scattering of phonons. That scattering would lower the lattice's part, above all where the spins are disordered. In our test at 300 K, MnF₂, MnO and MnTe, and NiO and Fe₂O₃ with a U, came out at 0.7 to 1.4 times their measured conductivities, but Cr₂O₃ at 3.4 times.", "An element's sites are numbered in the order in which the structure lists them.", "Wavevectors q are in the reciprocal axes of the conventional cell.", "The remaining notes are on the crystal's structure and ground state.", "Without a U, the gap in r²SCAN+rVV10 of a compound with moments on an open d shell can be several times too narrow.", "r²SCAN+rVV10 can choose the wrong magnetic order, or give one to a crystal that really has none."], "caution": "Some of these results are doubtful; see the notes after them.", "values": {"conductivity_W_per_m_K": null}, "structure": {"cell": {"a": 12.084, "b": 14.621, "c": 8.944, "beta": 132.87}, "sites": [["Mn", "4e", 0, 0.034, 0.25], ["C", "8f", 0.0604, 0.244, 0.249], ["C", "8f", 0.133, 0.3247, 0.2762], ["C", "8f", 0.1787, 0.0886, 0.7007], ["C", "8f", 0.2022, 0.1626, 0.209], ["C", "8f", 0.2274, 0.2587, 0.7782], ["C", "8f", 0.2405, 0.324, 0.2621], ["O", "8f", 0.1413, 0.0748, 0.7994], ["O", "8f", 0.1569, 0.0347, 0.5727], ["N", "8f", 0.0988, 0.163, 0.2233], ["H", "8f", 0.1104, 0.3882, 0.3131], ["H", "8f", 0.1462, 0.2621, 0.794], ["H", "8f", 0.2261, 0.0964, 0.1823]], "relaxed_in": "r²SCAN+rVV10", "starting_structure": "a measured one from the Crystallography Open Database"}, "ground_state": {"method": "r²SCAN+rVV10", "program": "dft", "energy_above_hull_meV_per_atom": 219, "magnetic_order": "antiferromagnetic"}, "notes_on_the_results": {"notes": ["The conductivity isn't settled, since the calculation gives its phonons a mean width of 20.3% of their frequencies, counting none as over 100%, which is too wide for the method, whose limit is 8%. That width may be the method's error, since the crystal has stiff bonds, with phonons up to 3208 cm⁻¹, and where such bonds swing, as in a molecular ion, this method can overstate four-phonon scattering. Without four-phonon scattering, whose calculated rates are unsure once they are so high, the mean width would be 3.0%. The fitted force constants give no imaginary phonon.", "The solution itself came to 1.26 W/(m K), as a mean over directions. That and the figures below may be far off, and count as no values. In our tests, crystals that were too anharmonic mostly came out at 0.4 to 0.9 times their measured conductivities, but CuI at 4 times. The force constants were fitted to the forces in 70 randomly displaced supercells, with Born charges found by perturbation theory with PBEsol+U, on the crystal as relaxed in that, with a U of 3.9 eV on Mn.", "By direction, the solution came to 1.86 W/(m K) along a, 1.56 along b and 1.32 along c, and its principal values are 0.32, 1.56 and 1.91. The lowest lies 10° from the normal to a and b.", "The heat capacity is 2.39 MJ/(m³ K). In displacements as large as classical thermal motion's, the cubic forces are 17% of the harmonic ones. The strongest bonds set that figure, which says little of a loosely held atom. Over all the modes, most of which carry little heat, the phonons' widths are on average 20.3% of their frequencies, and would be 3.0% without four-phonon scattering. Four-phonon collisions make 61% of the scattering of those that carry the heat.", "Half of the heat is carried by phonons below 56 cm⁻¹, and nine tenths below 209, in a spectrum that reaches 3208 and whose widest gap runs from 1651 to 3175. Half is carried by free paths of over 1.2 nm, in modes that hold 1.1% of the heat capacity. Half is carried by phonons that are faster than 2.0 km/s, and half by those that live longer than 0.56 ps. These medians follow whichever modes still carry the heat, so more scattering can raise them. Those figures are of the mean over directions. In the worst one, half of the heat is carried by modes that hold 0.38% of the heat capacity, and the carriers' velocities have a median component that way of 1.0 km/s, and their lifetimes a median of 0.71 ps. In the best, those are 0.84%, 1.7 km/s and 0.43 ps.", "By frequency, in steps of 50 cm⁻¹ from zero, the shares of the heat are 46, 27, 9, 7, 3, 2 and 2%, with 5% above 350. By branch, counted from the lowest at each wavevector, the first 6 carry 15, 24, 10, 11, 5 and 4%, and the other 144 together 31%.", "These are the 8 modes with the largest shares of the heat on this mesh of 90 wavevectors, each with its number of equivalent wavevectors, its frequency, speed and lifetime, and their joint share: branch 2 at q = (0, 1/3, 0), ×2, 26 cm⁻¹, 3.1 km/s, 4.3 ps, 7.1%; branch 2 at q = (1/3, 0, −1/3), ×2, 38 cm⁻¹, 3.9 km/s, 1.4 ps, 5.0%; branch 2 at q = (0, 1/3, 1/5), ×4, 33 cm⁻¹, 2.7 km/s, 1.6 ps, 4.3%; branch 2 at q = (1/3, 0, −2/15), ×2, 36 cm⁻¹, 4.1 km/s, 0.83 ps, 3.1%; branch 1 at q = (0, 1/3, 0), ×2, 12 cm⁻¹, 1.7 km/s, 5.0 ps, 2.5%; branch 4 at q = (0, 1/3, 0), ×2, 57 cm⁻¹, 5.9 km/s, 0.41 ps, 2.4%; branch 3 at q = (1/3, 0, −2/15), ×2, 48 cm⁻¹, 4.4 km/s, 0.49 ps, 2.1%; branch 4 at q = (1/3, 2/3, −2/15), ×4, 58 cm⁻¹, 2.2 km/s, 1.4 ps, 2.0%. The modes nearest Γ also stand for the longer waves that the mesh misses, so their shares, and those of the lowest frequencies, depend on the mesh. The four-phonon rates are sampled at random, so the lifetime and share of a mode that is scattered mostly that way can be far off.", "It would be 38% higher without four-phonon scattering, the same with one isotope of each element, and the same by relaxation times, which treat every collision as resisting the flow. Tunnelling between modes gives 89% of it, or 1.1 W/(m K), which is left out of the shares of the heat above. In grains of 100 nm, whose walls scatter every phonon, it is 1.26 W/(m K), or 100% as much. That includes 1.1 W/(m K) of tunnelling, which was calculated again with the walls' scattering added to the modes' widths. Of the heat in those grains, tunnelling aside, half is carried below 56 cm⁻¹ and nine tenths below 210, and the lowest three branches carry 49%. With tunnelling, the conductivity within such a grain is 1.86 W/(m K) along a, 1.55 along b and 1.31 along c. Tunnelling isn't calculated again for the mean values without four-phonon scattering and with one isotope of each element, but is held at 1.1 W/(m K).", "By the fitted force constants, the lowest optical mode at Γ is 33 cm⁻¹, with 46% of its kinetic energy on O (40% on O1), 35% on C and 13% on Mn; and the lowest mode of the waves that double the cell, at q = (1/2, 1/2, 0), is 23 cm⁻¹, with 35% of its kinetic energy on C, 30% on O (16% on O1 and 14% on O2) and 25% on Mn. Under 40 cm⁻¹ the fit can be off by tens of cm⁻¹, and can hide a weak instability. A mode can be low because its atoms are heavy, so these shares needn't show which atom is held most loosely.", "At 600 K its phonons are strongly damped. Heat then also shifts their frequencies, which is left out, and can change the value by a third or more. The widths and the four-phonon share may be too high, and the conductivity too low, since the crystal has stiff bonds, with phonons up to 3208 cm⁻¹, and where such bonds swing, as in a molecular ion, this method can overstate four-phonon scattering. Hydrogen's zero-point motion is large, and its effect on the force constants is left out. In our test, r²SCAN gave LiH 1.5 times its measured conductivity, and NaH 3 times a pressed pellet's.", "In its harmonic spectrum, by frozen waves, a mode at Γ or on the zone's boundary is too soft, beside the calculation's noise, to be sure of its frequency or that it's real."]}, "run_times": {"this_property": ["Drawing of randomly displaced supercells: 8 s on 4 vCPUs (AMD EPYC).", "r²SCAN+rVV10 single point, 74 runs (spin-polarised): from 19 s (150 atoms, 4 k-points) to 3.8 min (250 atoms, 12 k-points) on 16 vCPUs, summing to 56 min.", "PBEsol+U single point, 2 runs (50 atoms, spin-polarised): 13 s (16 k-points) and 41 s (60 k-points) on 16 vCPUs (AMD EPYC).", "PBEsol+U relaxation, 2 runs (50 atoms, 16 k-points, spin-polarised): 17 s (2 steps) and 47 s (11 steps) on 16 vCPUs (AMD EPYC).", "PBEsol+U single point with band energies, 2 runs (50 atoms, 60 k-points, spin-polarised): 34 s (bands at 26 k-points) and 97 s (bands at 61 k-points) on 16 vCPUs (AMD EPYC).", "PBEsol+U DFPT permittivity and Born charges with their ground state (50 atoms, 3×3×3 k-mesh, further k-points of its own for the field's response, spin-polarised): 99 s on 16 vCPUs (AMD EPYC).", "phono3py and FourPhonon, phonon Boltzmann transport with three-phonon scattering and randomly sampled four-phonon processes, after a fit of force constants to given forces (50 atoms, 90 three-phonon q-points): 25 min on 16 vCPUs (Intel Xeon).", "Together these used 23 vCPU-hours."]}}